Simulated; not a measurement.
{"material": "amorphous SiO₂/largely crystalline HfO₂ with an oxide layer of 50% Ca and 50% Pb", "family": "dipole layers between amorphous silica and largely crystalline hafnia", "design": {"dopant": "Ca", "codopant": "Pb", "share": 50}, "added_cations_1e14_per_cm2": {"Ca": 3.63, "Pb": 3.63}, "method": "Learned potentials made this structure. NEP89 quenched the two films, and PET-MAD relaxed them, and then, with every mass set to 25 u, melted the middle of the stack at 5000 K, held it at 3200 K for 4.5 ps, cooled it to 1400 K in 9 ps and then to 100 K, and relaxed it. r²SCAN at 500 eV (PAW, Γ point, dipole correction) then relaxed it for up to 12 steps, towards 0.12 eV/Å. Atoms tagged 0 stayed where the potentials put them, and those tagged 2 moved as one body. The undoped stacks' and crystalline oxides' values were calculated beforehand in the DFT code, with the same PAW files. A threshold shift is the vacuum step of a blank, which is the same stack with a layer of HfO₂, less this stack's.", "check_against_measurements": "This method missed its check: for six elements, differences between mean shifts were 0.32 V off, where 0.25 was allowed and predicting no change gives 0.44. That supports a large change's direction, and not its size. The other quantities are unchecked. No measured shift was compared for Ca. No measured shift was compared for Pb.", "limits": "There is no silicon channel, gate metal or fixed charge, and the layer was put at the interface by hand. The potentials have no explicit long-range electrostatics. PET-MAD's energies favour large dipoles more than r²SCAN's do, so it probably exaggerates differences between layers. The slab's free faces can set its gap. The melt's height is fixed by an assumed volume for each oxide, which the added thickness mostly repeats.", "note": "This is one small glass. Its step scatters from glass to glass by 0.6 to 1.2 V, depending on the layer, so only the mean of many is a prediction. A state's shares are as the DFT code divides it among the atoms, and another division would give other shares.", "zero_of_the_shifts": "The blank only adds HfO₂ to HfO₂, which should shift nothing, yet its vacuum step lies 0.26 ± 0.05 V from that of the stack with no layer, for an unknown cause. So the zero of these shifts is unsure by about that much, and those from the blank were mostly more negative than the measured ones.", "threshold_shift_of_all_cells_V": {"mean": -0.841, "standard_error": 0.073, "cells": 128, "mean_from_the_stack_with_no_layer": -0.576}, "r2SCAN": {"vacuum_step_hafnia_less_silica_eV": -0.294, "slab_gap_eV": 3.721, "highest_filled_state_shares": {"O": 0.76, "Si": 0.02, "Hf": 0.02, "Ca": 0.01, "Pb": 0.19}, "lowest_empty_state_shares": {"O": 0.56, "Si": 0.25, "Hf": 0.01, "Ca": 0.01, "Pb": 0.17}, "threshold_shift_V": -0.996, "largest_force_left_eV_per_angstrom": 0.088, "dopants": {"Ca": {"effective_coordination_number": 5.25, "oxygen_bond_angstrom": 2.361, "share_of_its_oxygens_on_Si": 0.16, "share_of_its_oxygens_on_Hf": 0.84}, "Pb": {"effective_coordination_number": 3.04, "oxygen_bond_angstrom": 2.334, "share_of_its_oxygens_on_Si": 0.82, "share_of_its_oxygens_on_Hf": 0.18}}, "Si_O_Si_bridges": 44, "oxygens_on_one_Si": 8, "O_O_bonds": 0}, "structure_from_the_learned_potentials": {"cell_angstrom": [10.5, 10.5, 29.0], "elements": "O Si O Si O O O Si Si Si Si O O O O O O O Si O O O O O O O O Si Si O O O Si Si Si Si O O O O O Si O Si Si O O Si O O O Si Si Si O O Si O O O O O O O O O O Si Si O O Si O O O Hf Hf O O O O Hf Hf O O Hf O O O Hf Hf O Hf O O O O O O Hf Hf Hf O Hf Hf O O O O O O O O O Hf Hf Hf O O O O Hf Hf O O O Hf O O Hf O Hf Hf O Hf O O O O Hf O O O O Ca Ca O Pb O O Pb O O O Ca O Ca O Pb Pb", "tags": "0001110010001000011100110010001011000011000011100001111111001111101111101221112211222212211111211122221112111111111222212222221111212121221222221111111111111111", "positions_angstrom": [[5.39, 8.342, 5.718], [2.246, 3.444, 5.802], [2.34, 6.485, 7.786], [2.308, 8.756, 11.472], [9.041, 5.243, 10.545], [6.307, 9.144, 12.864], [1.194, 2.421, 5.084], [0.856, 8.887, 6.3], [7.665, 4.534, 9.983], [4.861, 2.137, 6.416], [2.404, 6.354, 6.157], [0.125, 1.775, 7.41], [9.629, 9.357, 10.371], [1.341, 10.381, 5.863], [5.27, 7.155, 8.034], [6.27, 3.005, 6.428], [5.158, 4.375, 8.277], [3.022, 3.814, 9.767], [1.252, 1.26, 11.238], [5.346, 6.726, 12.456], [3.773, 2.955, 5.51], [7.704, 4.504, 8.312], [10.482, 9.91, 14.211], [3.426, 4.704, 12.326], [3.962, 6.274, 5.788], [1.108, 8.76, 7.898], [2.48, 8.076, 9.98], [6.443, 4.4, 7.281], [5.823, 9.786, 6.332], [7.312, 9.922, 5.743], [6.505, 0.928, 11.704], [1.628, 7.661, 5.562], [6.153, 5.169, 12.617], [6.394, 2.46, 11.269], [0.986, 2.712, 8.39], [5.941, 8.342, 8.889], [6.418, 5.698, 6.289], [5.719, 9.681, 7.96], [1.986, 10.335, 11.327], [1.313, 7.86, 12.323], [4.353, 1.982, 7.968], [0.433, 1.247, 5.906], [5.031, 0.62, 5.858], [8.786, 10.09, 6.296], [9.794, 0.754, 13.636], [5.467, 8.489, 10.388], [3.742, 8.692, 12.272], [1.553, 7.498, 8.8], [9.752, 8.802, 6.033], [9.444, 0.815, 5.444], [1.853, 4.984, 5.467], [2.473, 3.963, 11.315], [0.058, 5.176, 9.991], [5.279, 8.269, 11.98], [10.394, 1.206, 12.151], [2.142, 2.471, 11.907], [6.638, 0.24, 13.188], [5.122, 2.534, 10.303], [0.121, 3.906, 9.037], [8.699, 10.322, 7.911], [7.59, 8.178, 8.971], [6.481, 5.223, 10.843], [6.151, 3.426, 12.55], [0.306, 6.634, 9.352], [1.207, 1.692, 9.66], [2.088, 3.343, 7.401], [1.069, 4.841, 11.216], [8.726, 9.296, 9.147], [4.368, 3.198, 9.067], [7.716, 2.96, 10.451], [5.707, 0.885, 14.293], [5.295, 6.881, 6.432], [1.126, 7.569, 16.151], [7.809, 0.566, 23.912], [7.481, 9.316, 22.098], [7.176, 4.082, 18.374], [2.33, 7.647, 17.941], [9.085, 7.938, 19.378], [10.25, 0.57, 23.861], [4.953, 9.322, 21.902], [3.472, 7.724, 19.682], [10.335, 6.118, 16.201], [1.119, 4.066, 22.387], [2.558, 4.064, 23.913], [5.0, 7.57, 23.86], [8.955, 5.816, 23.487], [5.289, 5.024, 14.183], [7.809, 4.066, 23.916], [2.232, 2.316, 22.099], [10.331, 2.182, 19.788], [10.451, 9.377, 19.816], [10.129, 6.092, 14.218], [9.646, 2.619, 16.582], [3.717, 9.043, 17.573], [2.559, 0.565, 23.913], [0.919, 7.58, 20.298], [3.814, 0.534, 19.413], [1.023, 0.616, 20.3], [7.481, 2.317, 22.1], [3.704, 5.815, 23.488], [3.705, 9.314, 23.487], [6.369, 4.067, 22.388], [8.353, 5.513, 19.202], [10.18, 5.985, 19.827], [2.24, 3.987, 17.609], [2.231, 9.316, 22.099], [6.62, 9.318, 18.161], [6.161, 7.591, 20.1], [8.613, 7.208, 16.633], [0.535, 4.083, 20.208], [3.173, 2.706, 16.513], [6.118, 3.962, 20.155], [8.716, 2.734, 18.671], [8.213, 4.062, 16.455], [7.467, 0.665, 18.471], [1.118, 0.566, 22.388], [8.955, 2.316, 23.489], [10.25, 4.071, 23.857], [10.204, 2.323, 21.903], [0.946, 9.374, 18.081], [7.81, 7.566, 23.912], [1.119, 7.566, 22.385], [8.954, 9.316, 23.488], [2.559, 7.564, 23.911], [10.203, 9.325, 21.901], [10.203, 5.824, 21.902], [4.771, 9.212, 19.455], [9.058, 0.386, 19.662], [6.26, 0.601, 20.232], [7.395, 7.372, 18.503], [2.231, 5.814, 22.098], [4.835, 2.224, 19.788], [6.369, 7.566, 22.387], [3.402, 3.534, 19.251], [6.368, 0.565, 22.386], [0.541, 4.179, 16.242], [7.482, 5.815, 22.101], [10.25, 7.571, 23.858], [6.127, 2.239, 18.135], [3.704, 2.315, 23.489], [4.954, 2.321, 21.904], [4.999, 4.07, 23.86], [5.0, 0.567, 23.859], [4.953, 5.824, 21.903], [7.004, 5.782, 15.478], [2.546, 0.584, 17.611], [8.764, 0.745, 16.88], [9.468, 4.304, 13.136], [6.25, 5.796, 17.722], [8.228, 0.331, 13.494], [4.3, 2.689, 14.324], [3.163, 5.8, 17.534], [9.935, 2.012, 14.666], [0.67, 5.949, 18.152], [9.937, 9.291, 16.317], [0.761, 2.24, 17.962], [4.482, 5.716, 19.635], [7.61, 5.547, 13.268], [9.715, 8.087, 12.815], [3.356, 6.301, 13.864]]}, "structure_after_r2SCAN": {"cell_angstrom": [10.5, 10.5, 29.0], "elements": "O Si O Si O O O Si Si Si Si O O O O O O O Si O O O O O O O O Si Si O O O Si Si Si Si O O O O O Si O Si Si O O Si O O O Si Si Si O O Si O O O O O O O O O O Si Si O O Si O O O Hf Hf O O O O Hf Hf O O Hf O O O Hf Hf O Hf O O O O O O Hf Hf Hf O Hf Hf O O O O O O O O O Hf Hf Hf O O O O Hf Hf O O O Hf O O Hf O Hf Hf O Hf O O O O Hf O O O O Ca Ca O Pb O O Pb O O O Ca O Ca O Pb Pb", "tags": "0001110010001000011100110010001011000011000011100001111111001111101111101221112211222212211111211122221112111111111222212222221111212121221222221111111111111111", "positions_angstrom": [[5.39, 8.342, 5.718], [2.246, 3.444, 5.802], [2.34, 6.485, 7.786], [2.412, 8.734, 11.442], [9.076, 5.231, 10.537], [6.427, 9.132, 12.841], [1.194, 2.421, 5.084], [0.856, 8.887, 6.3], [7.713, 4.513, 9.97], [4.861, 2.137, 6.416], [2.404, 6.354, 6.157], [0.125, 1.775, 7.41], [9.67, 9.279, 10.333], [1.341, 10.381, 5.863], [5.27, 7.155, 8.034], [6.27, 3.005, 6.428], [5.158, 4.375, 8.277], [3.05, 3.806, 9.758], [1.353, 1.222, 11.176], [5.5, 6.715, 12.44], [3.773, 2.955, 5.51], [7.704, 4.504, 8.312], [10.578, 9.744, 14.002], [3.512, 4.695, 12.285], [3.962, 6.274, 5.788], [1.108, 8.76, 7.898], [2.541, 8.065, 9.937], [6.443, 4.4, 7.281], [5.823, 9.786, 6.332], [7.312, 9.922, 5.743], [6.589, 0.899, 11.66], [1.628, 7.661, 5.562], [6.296, 5.148, 12.599], [6.474, 2.433, 11.235], [0.986, 2.712, 8.39], [5.941, 8.342, 8.889], [6.418, 5.698, 6.289], [5.719, 9.681, 7.96], [2.141, 10.325, 11.27], [1.405, 7.831, 12.261], [4.353, 1.982, 7.968], [0.433, 1.247, 5.906], [5.031, 0.62, 5.858], [8.786, 10.09, 6.296], [9.938, 0.642, 13.512], [5.522, 8.499, 10.393], [3.832, 8.651, 12.267], [1.553, 7.498, 8.8], [9.752, 8.802, 6.033], [9.444, 0.815, 5.444], [1.853, 4.984, 5.467], [2.525, 3.956, 11.312], [0.093, 5.17, 10.0], [5.378, 8.252, 11.988], [10.462, 1.095, 12.005], [2.181, 2.458, 11.875], [6.757, 0.226, 13.15], [5.171, 2.529, 10.303], [0.121, 3.906, 9.037], [8.699, 10.322, 7.911], [7.594, 8.168, 8.919], [6.528, 5.194, 10.82], [6.304, 3.4, 12.522], [0.322, 6.631, 9.366], [1.289, 1.674, 9.61], [2.088, 3.343, 7.401], [1.112, 4.826, 11.209], [8.732, 9.275, 9.132], [4.395, 3.188, 9.076], [7.778, 2.929, 10.386], [5.823, 0.853, 14.262], [5.295, 6.881, 6.432], [1.607, 7.356, 15.993], [8.455, 0.418, 23.712], [8.126, 9.168, 21.899], [7.776, 3.946, 18.211], [2.902, 7.524, 17.836], [9.722, 7.79, 19.165], [10.895, 0.423, 23.662], [5.598, 9.174, 21.703], [4.107, 7.582, 19.518], [10.798, 5.915, 16.019], [1.764, 3.918, 22.188], [3.204, 3.917, 23.714], [5.645, 7.422, 23.661], [9.6, 5.668, 23.288], [5.486, 5.008, 14.149], [8.454, 3.918, 23.716], [2.877, 2.168, 21.9], [10.932, 2.029, 19.605], [11.061, 9.244, 19.625], [10.422, 5.912, 14.062], [10.211, 2.502, 16.424], [4.282, 8.898, 17.42], [3.204, 0.417, 23.714], [1.572, 7.43, 20.042], [4.448, 0.391, 19.251], [1.65, 0.472, 20.087], [8.127, 2.169, 21.901], [4.349, 5.667, 23.289], [4.35, 9.166, 23.288], [7.014, 3.919, 22.189], [8.949, 5.374, 19.043], [10.786, 5.84, 19.642], [2.763, 3.892, 17.52], [2.876, 9.168, 21.9], [7.218, 9.173, 17.987], [6.786, 7.465, 19.943], [9.106, 7.066, 16.474], [1.179, 3.931, 19.998], [3.708, 2.604, 16.409], [6.747, 3.809, 19.981], [9.319, 2.6, 18.479], [8.798, 3.988, 16.273], [8.065, 0.526, 18.292], [1.763, 0.418, 22.188], [9.6, 2.168, 23.29], [10.895, 3.923, 23.658], [10.849, 2.175, 21.704], [1.535, 9.235, 17.877], [8.455, 7.418, 23.713], [1.764, 7.418, 22.186], [9.6, 9.168, 23.288], [3.204, 7.416, 23.712], [10.848, 9.177, 21.702], [10.848, 5.677, 21.703], [5.402, 9.072, 19.291], [9.672, 0.243, 19.478], [6.89, 0.464, 20.044], [8.005, 7.225, 18.342], [2.877, 5.667, 21.899], [5.454, 2.089, 19.606], [7.014, 7.418, 22.188], [4.016, 3.399, 19.088], [7.013, 0.417, 22.187], [1.115, 4.008, 16.002], [8.127, 5.667, 21.902], [10.895, 7.423, 23.659], [6.737, 2.105, 17.95], [4.349, 2.167, 23.29], [5.599, 2.174, 21.705], [5.644, 3.922, 23.661], [5.645, 0.42, 23.66], [5.598, 5.677, 21.704], [7.353, 5.684, 15.383], [3.126, 0.458, 17.491], [9.37, 0.59, 16.728], [9.595, 4.144, 13.068], [6.802, 5.652, 17.617], [8.339, 0.381, 13.455], [4.41, 2.617, 14.207], [3.71, 5.681, 17.392], [10.301, 1.883, 14.5], [1.213, 5.677, 17.944], [10.468, 9.106, 16.155], [1.335, 2.104, 17.779], [5.112, 5.573, 19.464], [7.796, 5.506, 13.172], [9.796, 7.919, 12.69], [3.517, 6.246, 13.879]]}, "run_times": ["melt and quench of 2 cells with the learned potential PET-MAD, 64 runs (160 atoms): 2,418 to 5,605 s each on 4 vCPUs (AMD EPYC, Intel Xeon).", "r²SCAN relaxation, 128 runs (160 atoms): 101 to 1,026 s each on 16 vCPUs (AMD EPYC, Intel Xeon).", "HSE06 single point, 4 runs (160 atoms): 413 to 654 s each on 16 vCPUs (AMD EPYC)."]}